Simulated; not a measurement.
{"formula": "Pd2TiIn", "space_group": "Fm-3m", "property": "an error bar on a formation energy", "method": {"name": "BEEF-vdW's ensemble, starting from the crystal as relaxed in r²SCAN", "program": "VASP 6.6.1", "settings": {"compare": "elements"}, "run_in": "BEEF-vdW", "as_run": ["Energies in BEEF-vdW, by VASP. Each spread is one standard deviation over its ensemble of functionals, with the structures and densities held.", "The crystal was relaxed again in BEEF-vdW, without spin, as its ground state had no moments, and its volume grew by 4.3%."], "by_quantity": ["formation energy: BEEF-vdW, with its ensemble's spread"], "in_general": "The crystal, its elements and competing phases are relaxed in BEEF-vdW, which has an ensemble of variants (Wellendorff et al., 2012). All variants are GGAs with the same dispersion, so their spread misses shared errors. Of our 124 nonmagnetic compounds, 65% had a measured enthalpy within one spread. BEEF-vdW's formation enthalpies averaged 0.18 eV per atom too shallow for insulators, 0.12 for carbides, nitrides and borides, and about right for intermetallics. VASP gives the energies, their parts, forces and stresses, and ASE makes the ensemble's members from the parts. Our own scripts step the structures to their minima, take differences between phases, and work out the members' spread and shares."}, "notes": ["Energies in BEEF-vdW, by VASP. Each spread is one standard deviation over its ensemble of functionals, with the structures and densities held.", "It wasn't set against any competing phase."], "values": {"formation_energy_in_BEEF-vdW_in_eV_per_atom": -0.532, "spread_of_the_formation_energy_over_BEEF-vdW's_ensemble_in_eV_per_atom": 0.101}, "structure": {"cell": {"a": 6.401}, "sites": [["Pd", "8c", 0.25, 0.25, 0.25], ["Ti", "4a", 0, 0, 0], ["In", "4b", 0.5, 0.5, 0.5]], "relaxed_in": "r²SCAN", "starting_structure": "a calculated one from the Materials Cloud three-dimensional crystals database, as copied in the data set Massive Atomic Diversity"}, "notes_on_the_results": {"notes": ["The crystal was relaxed again in BEEF-vdW, without spin, as its ground state had no moments, and its volume grew by 4.3%.", "Formation energy: −0.532 eV per atom, with a spread of 0.101, from fcc Pd (space group Fm-3m, ferromagnetic in BEEF-vdW, unlike the real metal), hcp Ti (space group P6_3/mmc) and tetragonal In (space group I4/mmm)."], "on_the_method": {"uncertainty_of_the_calculation": {"formation energy": "0.1 eV per atom"}}}, "run_times": {"this_calculation": ["VASP, BEEF-vdW single point (4 atoms, 4×4×4 k-mesh, light settings): 21 s on 16 vCPUs (AMD EPYC).", "The learned potential PET-OMat, finite-difference Hessian to precondition DFT's relaxation, 2 runs (4 atoms): 7 to 8 s each on 4 vCPUs (Intel Xeon).", "VASP, BEEF-vdW relaxation, 2 runs (4 atoms): 91 s (7×7×7 k-mesh, 4 steps) and 2.6 min (12×12×12 k-mesh, 3 steps) on 16 vCPUs (AMD EPYC).", "VASP, BEEF-vdW single point with its error ensemble, 4 runs: from 24 s (1 atom, 16×16×16 k-mesh) to 73 s (4 atoms, 12×12×12 k-mesh) on 16 vCPUs (AMD EPYC), summing to 2.9 min.", "Together these used 2.0 vCPU-hours."]}}